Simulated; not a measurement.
{"formula": "Ba2La2Se5", "space_group": "Cmce", "property": "refractive index and optical absorption", "method": {"name": "r²SCAN+rVV10 by independent particles, moved to HSE06's gap, without excitons, local fields, phonons or spin–orbit coupling", "program": "dft", "known_error": "In our tests on 54 crystals with direct gaps over 1.2 eV, it missed the refractive index measured below the gap by 3% on average, while Abbe numbers were about a quarter too high, and absorption near the edge was often only half the measured."}, "notes": ["r²SCAN+rVV10 misplaces the f levels of La, so the transitions from or to them are unreliable.", "The onsets share the error of HSE06's gap. In our tests on 150 semiconductors to which it gave 1 to 4 eV, HSE06 missed the measured gap by 0.3 eV on average, and was up to about 1 eV too narrow in ionic ones.", "Coordinates of k are in the reciprocal axes of the conventional cell.", "The remaining notes are on the crystal's structure and ground state.", "The gap in r²SCAN+rVV10 is typically 20 to 30% too narrow, by our tests."], "caution": "Some of these results are doubtful; see the notes after them.", "values": {"refractive_index_at_long_wavelengths": 2.55, "electronic_permittivity": 6.48, "refractive_index_at_589_nm": 2.78, "refractive_index_at_589_nm_by_polarisation": {"along a": 2.71, "along b": 2.82, "along c": 2.81}, "birefringence_at_long_wavelengths": 0.04, "birefringence_at_589_nm": 0.111, "abbe_number": null, "onset_of_direct_absorption_at_1_per_μm_eV": 2.22, "onset_above_band_gap_eV": 0.09, "onset_of_direct_absorption_at_10_per_μm_eV": 3.28, "direct_absorption_at_589_nm_per_μm": 0, "efficiency_of_an_ideal_solar_cell_0.5_μm_thick_by_direct_absorption_percent": 14.7}, "structure": {"cell": {"a": 15.768, "b": 8.296, "c": 8.306}, "sites": [["Ba", "8d", 0.2, 0, 0], ["La", "8f", 0, 0.1594, 0.3401], ["Se", "4a", 0, 0, 0], ["Se", "16g", 0.1266, 0.1526, 0.6508]], "relaxed_in": "r²SCAN+rVV10", "starting_structure": "a calculated one from the Alexandria database"}, "ground_state": {"method": "r²SCAN+rVV10", "program": "dft", "energy_above_hull_meV_per_atom": 6, "magnetic_order": "none"}, "notes_on_the_results": {"notes": ["Every transition is moved up by 0.41 eV, which makes the least direct gap 2.15 eV, as in HSE06. That is also its band gap, to within 0.02 eV.", "The transition across r²SCAN+rVV10's least direct gap, at the zone-boundary point k = (1, 0, 0), is weak: its Kane energy 2|p|²/m is 0.22 eV, as a mean over polarisations (0.00 along a, 0.00 along b and 0.66 along c). The first transition at that point whose mean Kane energy is 1 eV or more lies 2.03 eV higher.", "Some polarisation reaches 1 per μm at 2.19 eV, and at 2.88 eV all of them do, a spread of 0.69 eV. By axis, it is first reached at 2.88 eV along a, 2.21 eV along b and 2.19 eV along c. In between, the strongest absorption falls back to 1.9 per μm, at 2.72 eV.", "Up to 9 eV, the mean ε₂, smoothed, has a peak of 9.3 at 6.4 eV.", "The mean index rises by 0.1561 from 656 to 486 nm, for an Abbe number of 11.4, which doesn't count, since the crystal absorbs at or near those wavelengths.", "Sunlight (AM1.5G) offers 11.8 mA/cm² above the band gap of 2.13 eV, of which a film 500 nm thick on a mirror, with no reflection at its front, absorbs 8.7. With only the radiative loss of a perfect absorber with that gap, a film's efficiency would be 14.7%.", "Spin–orbit coupling, which is left out, narrows the least direct gap by 0.13 eV, and may move the onsets by as much. The absorption at 589 nm could then be much stronger."]}, "run_times": {"this_property": ["HSE06 single point with band energies (18 atoms, 3×3×3 k-mesh, bands at 6 k-points): 48 s on 16 vCPUs (AMD EPYC).", "r²SCAN+rVV10 single point with independent-particle optics (18 atoms, 36 k-points, 163 empty bands): 5.3 min on 16 vCPUs (AMD EPYC).", "r²SCAN+rVV10 single point with independent-particle optics (18 atoms, 36 k-points, 1 k-point for the optics, 102 empty bands): 66 s on 4 vCPUs (AMD EPYC).", "Together these used 1.7 vCPU-hours."]}}